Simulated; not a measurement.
{"material": "β-Al₀.₂₅In₀.₂₅Ga₁.₅O₃/β-Al₁.₂₅In₀.₂₅Ga₀.₅O₃ on β-Ga₂O₃(001)", "family": "junctions of β-Ga₂O₃'s alloys", "design": {"substrate": "beta-Ga2O3", "face": "001", "first": "beta-Al0.25In0.25Ga1.5O3", "second": "beta-Al1.25In0.25Ga0.5O3"}, "junction": "β-Al₀.₂₅In₀.₂₅Ga₁.₅O₃/β-Al₁.₂₅In₀.₂₅Ga₀.₅O₃ on β-Ga₂O₃(001)", "structure": "β-gallia", "substrate": "β-Ga₂O₃", "face": "(001)", "method": {"program": "dft", "version": "0.2.0 for most permittivities and relaxations of superlattices", "settings": "PAW at 520 eV. Each layer is relaxed in r²SCAN as a strained bulk crystal. Its band edges are those of a dielectric-dependent hybrid, which is PBE0 with its share of exact exchange set once to the inverse of the layer's electronic permittivity in r²SCAN. r²SCAN adds the shifts from a finer k-mesh and from spin–orbit coupling. The potentials at the atoms of an r²SCAN superlattice line up the two layers, whose middles are held while the interfaces relax, and the barriers are the mean of its two interfaces'."}, "check_against_measurements": {"summary": "The barrier for electrons was compared with 10 measured junctions of β-(Al,Ga)₂O₃ on β-Ga₂O₃ (Bhuiyan et al., 2020, 2021 and 2023; Wakabayashi et al., 2018), each a valence offset from photoemission plus measured gaps, with up to 52% Al, which was rounded to eighths. Its mean error was 0.07 eV in a value and 0.12 eV in a change between two junctions, but nine of the ten come from one laboratory and are uncertain by 0.15 to 0.2 eV, and four are on (100), which isn't offered here since its calculated value depends by up to 0.2 eV on where the alloy's cell is cut. The barrier for holes, on which the type of alignment rests, failed its check, and the face's effect, alloys with In or more Al, other substrates and the gaps are unchecked.", "properties": {"barrier for electrons": {"bar": "met", "least_change_taken_as_resolved": "0.2 eV"}}, "failed": {"barrier for holes": "an error in a change of 0.133 eV, against a bar of 0.06 and 0.125 for predicting no change"}}, "warnings": "An alloy is one small ordered cell, the interfaces are undoped, and the atoms don't vibrate. Whether a layer could be grown, or would relax its strain, separate or take another structure, is untested.", "definitions": "The barrier for electrons is the second layer's conduction edge less the first's, and that for holes is the first's valence edge less the second's. Of the four methods, the last is the result, and the only one that the check against measurements speaks of. The substrate only sets the lattice in the plane. Strain is positive under tension, against a lattice that in an alloy is interpolated linearly between calculated ones.", "barriers_from_the_first_layer_into_the_second_eV": {"r²SCAN": {"electrons": 0.596, "holes": -0.031}, "HSE06": {"electrons": 0.541, "holes": 0.002}, "dielectric-dependent hybrid": {"electrons": 0.657, "holes": 0.231}, "that hybrid with spin–orbit coupling": {"electrons": 0.657, "holes": 0.23}}, "calculated_alignment": "straddling (type I)", "layers": [{"material": "β-Al₀.₂₅In₀.₂₅Ga₁.₅O₃", "is_an_ordered_model_of_an_alloy": true, "strains_along_the_cell_vectors_in_the_plane_percent": [-1.02, -1.01], "principal_strains_in_the_plane_percent": [-1.02, -1.01], "strain_along_the_growth_percent": 0.82, "mean_bonds_A": {"In–O": 2.133, "Al–O": 1.945, "Ga–O": 2.001, "Ga–O in tetrahedra": 1.843}, "electronic_permittivity_r2scan": 3.7, "share_of_exact_exchange": 0.27, "orbitals_of_the_edges_r2scan": {"valence": {"O 2p": 0.981, "Ga 4p": 0.007, "Ga 3d": 0.005}, "conduction": {"O 2s": 0.305, "O 2p": 0.037, "In 5s": 0.124, "Al 3s": 0.037, "Ga 4s": 0.48, "Ga 4p": 0.015}}, "gap_eV": {"r²SCAN": 2.997, "HSE06": 4.113, "dielectric-dependent hybrid": 5.035, "that hybrid with spin–orbit coupling": 5.036}, "structure_before_relaxing_A": {"symbols": ["O", "O", "O", "O", "O", "O", "O", "O", "O", "O", "O", "O", "In", "Al", "Ga", "Ga", "Ga", "Ga", "Ga", "Ga"], "cell": [[12.254, 0.0, 0.0], [0.0, 3.039, 0.0], [-1.356653, 0.0, 5.714983]], "positions": [[1.872678, 0.0, 0.628648], [7.999678, 1.5195, 0.628648], [5.729324, 0.0, 1.468751], [11.856324, 1.5195, 1.468751], [9.541201, 0.0, 2.497448], [3.414201, 1.5195, 2.497448], [1.356146, 0.0, 3.217535], [7.483146, 1.5195, 3.217535], [5.168023, 0.0, 4.246232], [-0.958977, 1.5195, 4.246232], [9.024669, 0.0, 5.086335], [2.897669, 1.5195, 5.086335], [7.661651, 0.0, 1.794505], [1.534651, 1.5195, 1.794505], [3.235696, 0.0, 3.920478], [9.362696, 1.5195, 3.920478], [10.873026, 0.0, 1.171571], [4.746026, 1.5195, 1.171571], [0.024321, 0.0, 4.543411], [6.151321, 1.5195, 4.543411]]}, "structure_after_relaxing_A": {"symbols": ["O", "O", "O", "O", "O", "O", "O", "O", "O", "O", "O", "O", "In", "Al", "Ga", "Ga", "Ga", "Ga", "Ga", "Ga"], "cell": [[12.254, 0.0, 0.0], [0.0, 3.039, 0.0], [-1.344973, 0.0, 5.726846]], "positions": [[1.863826, -0.0, 0.700384], [8.060545, 1.5195, 0.471579], [5.551472, -0.0, 1.361045], [11.958972, 1.5195, 1.504156], [9.684866, 0.0, 2.599188], [3.313929, 1.5195, 2.453299], [1.331437, -0.0, 3.173533], [7.534432, 1.5195, 3.350351], [5.105568, -0.0, 4.176462], [-0.862609, 1.5195, 4.330888], [9.162024, 0.0, 5.180078], [2.814063, 1.5195, 5.012792], [7.634461, -0.0, 1.816306], [1.510571, 1.5195, 1.824376], [3.195751, -0.0, 3.849309], [9.488, 1.5195, 4.024526], [10.966371, 0.0, 1.237881], [4.564347, 1.5195, 1.074418], [0.121343, 0.0, 4.620053], [6.090899, 1.5195, 4.50784]]}}, {"material": "β-Al₁.₂₅In₀.₂₅Ga₀.₅O₃", "is_an_ordered_model_of_an_alloy": true, "strains_along_the_cell_vectors_in_the_plane_percent": [0.8, 1.13], "principal_strains_in_the_plane_percent": [0.8, 1.13], "strain_along_the_growth_percent": -0.26, "mean_bonds_A": {"In–O": 2.134, "Al–O": 1.962, "Al–O in tetrahedra": 1.788, "Ga–O in tetrahedra": 1.844}, "electronic_permittivity_r2scan": 3.31, "share_of_exact_exchange": 0.302, "orbitals_of_the_edges_r2scan": {"valence": {"O 2p": 0.978, "Al 3p": 0.013}, "conduction": {"O 2s": 0.276, "O 2p": 0.113, "In 5s": 0.172, "In 5p": 0.006, "Al 3s": 0.158, "Al 3p": 0.015, "Ga 4s": 0.255}}, "gap_eV": {"r²SCAN": 3.562, "HSE06": 4.656, "dielectric-dependent hybrid": 5.923, "that hybrid with spin–orbit coupling": 5.923}, "structure_before_relaxing_A": {"symbols": ["O", "O", "O", "O", "O", "O", "O", "O", "O", "O", "O", "O", "In", "Al", "Al", "Al", "Al", "Ga", "Al", "Ga"], "cell": [[12.254, 0.0, 0.0], [0.0, 3.039, 0.0], [-1.330361, 0.0, 5.552878]], "positions": [[1.87557, 0.0, 0.610817], [8.00257, 1.5195, 0.610817], [5.736081, 0.0, 1.42709], [11.863081, 1.5195, 1.42709], [9.55269, 0.0, 2.426608], [3.42569, 1.5195, 2.426608], [1.370949, 0.0, 3.12627], [7.497949, 1.5195, 3.12627], [5.187558, 0.0, 4.125788], [-0.939442, 1.5195, 4.125788], [9.048069, 0.0, 4.942061], [2.921069, 1.5195, 4.942061], [7.669907, 0.0, 1.743604], [1.542907, 1.5195, 1.743604], [3.253733, 0.0, 3.809274], [9.380733, 1.5195, 3.809274], [10.878416, 0.0, 1.13834], [4.751416, 1.5195, 1.13834], [0.045223, 0.0, 4.414538], [6.172223, 1.5195, 4.414538]]}, "structure_after_relaxing_A": {"symbols": ["O", "O", "O", "O", "O", "O", "O", "O", "O", "O", "O", "O", "In", "Al", "Al", "Al", "Al", "Ga", "Al", "Ga"], "cell": [[12.254, 0.0, 0.0], [0.0, 3.039, 0.0], [-1.34444, 0.0, 5.570399]], "positions": [[1.771008, -0.0, 0.628531], [8.062041, 1.5195, 0.434222], [5.576227, -0.0, 1.355261], [11.888185, 1.5195, 1.47193], [9.754545, 0.0, 2.533403], [3.273095, 1.5195, 2.394909], [1.315304, 0.0, 3.160436], [7.612996, 1.5195, 3.314046], [5.032021, -0.0, 4.028404], [-0.846893, 1.5195, 4.206352], [9.286461, 0.0, 5.048978], [2.86905, 1.5195, 4.842775], [7.683323, 0.0, 1.777602], [1.46433, 1.5195, 1.759263], [3.148393, -0.0, 3.738991], [9.542358, 1.5195, 3.937216], [10.997021, 0.0, 1.215784], [4.582564, 1.5195, 1.060501], [0.041254, 0.0, 4.460931], [6.042311, 1.5195, 4.334452]]}}], "superlattice": {"thicknesses_A": {"β-Al₀.₂₅In₀.₂₅Ga₁.₅O₃": 14.3, "β-Al₁.₂₅In₀.₂₅Ga₀.₅O₃": 13.9}, "atoms_held": [1, 4, 7, 10, 13, 16, 19, 21, 23, 25, 26, 28, 31, 34, 37, 39, 41, 44, 46, 48, 51, 53, 54, 56, 58, 60, 63, 66, 69, 72, 75, 78, 80, 82, 85, 88, 91, 93, 95, 98], "structure_before_relaxing_A": {"symbols": ["O", "O", "O", "O", "O", "O", "O", "O", "O", "O", "O", "O", "O", "O", "O", "O", "O", "O", "O", "O", "O", "O", "O", "O", "O", "O", "O", "O", "O", "O", "In", "In", "In", "Al", "Al", "Al", "Ga", "Ga", "Ga", "Ga", "Ga", "Ga", "Ga", "Ga", "Ga", "Ga", "Ga", "Ga", "Ga", "Ga", "O", "O", "O", "O", "O", "O", "O", "O", "O", "O", "O", "O", "O", "O", "O", "O", "O", "O", "O", "O", "O", "O", "O", "O", "O", "O", "O", "O", "O", "O", "In", "In", "Al", "Al", "Al", "Al", "Al", "Al", "Al", "Al", "Al", "Al", "Ga", "Ga", "Al", "Al", "Al", "Ga", "Ga", "Ga"], "cell": [[12.254, 0.0, 0.0], [0.0, 3.039, 0.0], [5.530467, 0.0, 28.243113]], "positions": [[1.863826, 0.0, 0.700384], [12.772853, 0.0, 6.42723], [11.42788, 0.0, 12.154076], [8.060545, 1.5195, 0.471579], [6.715572, 1.5195, 6.198425], [5.370599, 1.5195, 11.925271], [5.551472, 0.0, 1.361045], [4.206499, 0.0, 7.087891], [2.861526, 0.0, 12.814737], [11.958972, 1.5195, 1.504156], [10.613999, 1.5195, 7.231002], [9.269026, 1.5195, 12.957848], [9.684866, 0.0, 2.599188], [8.339893, 0.0, 8.326034], [6.99492, 0.0, 14.05288], [3.313929, 1.5195, 2.453299], [1.968956, 1.5195, 8.180145], [12.877983, 1.5195, 13.906991], [1.331437, 0.0, 3.173533], [12.240464, 0.0, 8.900379], [7.534432, 1.5195, 3.350351], [6.189459, 1.5195, 9.077197], [5.105568, 0.0, 4.176462], [3.760595, 0.0, 9.903308], [11.391391, 1.5195, 4.330888], [10.046418, 1.5195, 10.057734], [9.162024, 0.0, 5.180078], [7.817051, 0.0, 10.906924], [2.814063, 1.5195, 5.012792], [13.72309, 1.5195, 10.739638], [7.634461, 0.0, 1.816306], [6.289488, 0.0, 7.543152], [4.944515, 0.0, 13.269998], [1.510571, 1.5195, 1.824376], [12.419598, 1.5195, 7.551222], [11.074625, 1.5195, 13.278068], [3.195751, 0.0, 3.849309], [14.104778, 0.0, 9.576155], [9.488, 1.5195, 4.024526], [8.143027, 1.5195, 9.751372], [10.966371, 0.0, 1.237881], [9.621398, 0.0, 6.964727], [8.276425, 0.0, 12.691573], [4.564347, 1.5195, 1.074418], [3.219374, 1.5195, 6.801264], [14.128401, 1.5195, 12.52811], [12.375343, 0.0, 4.620053], [11.03037, 0.0, 10.346899], [6.090899, 1.5195, 4.50784], [4.745926, 1.5195, 10.234686], [9.990356, 0.0, 17.730846], [8.645916, 0.0, 23.301245], [4.027389, 1.5195, 17.536537], [14.936949, 1.5195, 23.106936], [13.795575, 0.0, 18.457576], [12.451135, 0.0, 24.027975], [7.853533, 1.5195, 18.574245], [6.509093, 1.5195, 24.144644], [5.719893, 0.0, 19.635718], [16.629453, 0.0, 25.206117], [11.492443, 1.5195, 19.497224], [10.148003, 1.5195, 25.067623], [10.879092, 0.0, 14.692352], [9.534652, 0.0, 20.262751], [8.190212, 0.0, 25.83315], [4.922784, 1.5195, 14.845962], [15.832344, 1.5195, 20.416361], [14.487904, 1.5195, 25.98676], [14.595809, 0.0, 15.56032], [13.251369, 0.0, 21.130719], [11.906929, 0.0, 26.701118], [8.716895, 1.5195, 15.738268], [7.372455, 1.5195, 21.308667], [6.028015, 1.5195, 26.879066], [6.596249, 0.0, 16.580894], [5.251809, 0.0, 22.151293], [16.161369, 0.0, 27.721692], [12.432838, 1.5195, 16.374691], [11.088398, 1.5195, 21.94509], [9.743958, 1.5195, 27.515489], [15.902671, 0.0, 18.879917], [14.558231, 0.0, 24.450316], [9.683678, 1.5195, 18.861578], [8.339238, 1.5195, 24.431977], [12.712181, 0.0, 15.270907], [11.367741, 0.0, 20.841306], [10.023301, 0.0, 26.411705], [6.852146, 1.5195, 15.469132], [5.507706, 1.5195, 21.039531], [16.417266, 1.5195, 26.60993], [6.962369, 0.0, 18.318099], [5.617929, 0.0, 23.888498], [12.801912, 1.5195, 18.162816], [11.457472, 1.5195, 23.733215], [9.605042, 0.0, 15.992847], [8.260602, 0.0, 21.563246], [6.916162, 0.0, 27.133645], [3.352099, 1.5195, 15.866368], [14.261659, 1.5195, 21.436767], [12.917219, 1.5195, 27.007166]]}, "structure_after_relaxing_A": {"symbols": ["O", "O", "O", "O", "O", "O", "O", "O", "O", "O", "O", "O", "O", "O", "O", "O", "O", "O", "O", "O", "O", "O", "O", "O", "O", "O", "O", "O", "O", "O", "In", "In", "In", "Al", "Al", "Al", "Ga", "Ga", "Ga", "Ga", "Ga", "Ga", "Ga", "Ga", "Ga", "Ga", "Ga", "Ga", "Ga", "Ga", "O", "O", "O", "O", "O", "O", "O", "O", "O", "O", "O", "O", "O", "O", "O", "O", "O", "O", "O", "O", "O", "O", "O", "O", "O", "O", "O", "O", "O", "O", "In", "In", "Al", "Al", "Al", "Al", "Al", "Al", "Al", "Al", "Al", "Al", "Ga", "Ga", "Al", "Al", "Al", "Ga", "Ga", "Ga"], "cell": [[12.254, 0.0, 0.0], [0.0, 3.039, 0.0], [5.530467, 0.0, 28.243113]], "positions": [[1.814421, 0.0, 0.650769], [12.772853, 0.0, 6.42723], [11.421423, -0.0, 12.166678], [8.054392, 1.5195, 0.477136], [6.715572, 1.5195, 6.198425], [5.380218, 1.5195, 11.926543], [5.55512, -0.0, 1.389019], [4.206499, 0.0, 7.087891], [2.868591, 0.0, 12.812767], [11.947654, 1.5195, 1.532726], [10.613999, 1.5195, 7.231002], [9.270457, 1.5195, 12.954233], [9.682798, -0.0, 2.5988], [8.339893, 0.0, 8.326034], [7.015172, -0.0, 14.087727], [3.302741, 1.5195, 2.431566], [1.968956, 1.5195, 8.180145], [12.863943, 1.5195, 13.926859], [1.331717, 0.0, 3.169606], [12.240464, 0.0, 8.900379], [7.537069, 1.5195, 3.357868], [6.189459, 1.5195, 9.077197], [5.099955, -0.0, 4.181499], [3.760595, 0.0, 9.903308], [11.389139, 1.5195, 4.341445], [10.046418, 1.5195, 10.057734], [9.162024, 0.0, 5.180078], [7.815357, -0.0, 10.91041], [2.814063, 1.5195, 5.012792], [13.720534, 1.5195, 10.746569], [7.635335, -0.0, 1.82464], [6.289488, 0.0, 7.543152], [4.96489, 0.0, 13.273374], [1.503284, 1.5195, 1.800861], [12.419598, 1.5195, 7.551222], [11.071801, 1.5195, 13.287063], [3.187807, 0.0, 3.842729], [14.104778, 0.0, 9.576155], [9.489804, 1.5195, 4.025114], [8.143027, 1.5195, 9.751372], [10.966682, -0.0, 1.238436], [9.621398, 0.0, 6.964727], [8.26991, -0.0, 12.694233], [4.577545, 1.5195, 1.075775], [3.219374, 1.5195, 6.801264], [14.120705, 1.5195, 12.537918], [12.375343, 0.0, 4.620053], [11.031057, -0.0, 10.350689], [6.090899, 1.5195, 4.50784], [4.746562, 1.5195, 10.234745], [9.984788, 0.0, 17.719727], [8.645916, 0.0, 23.301245], [4.024576, 1.5195, 17.532151], [14.936949, 1.5195, 23.106936], [13.795575, 0.0, 18.457576], [12.448131, 0.0, 24.024409], [7.853533, 1.5195, 18.574245], [6.508943, 1.5195, 24.149319], [5.719893, 0.0, 19.635718], [16.630107, 0.0, 25.198847], [11.492443, 1.5195, 19.497224], [10.153482, 1.5195, 25.073264], [10.8963, 0.0, 14.683203], [9.534652, 0.0, 20.262751], [8.195695, -0.0, 25.842639], [4.902831, 1.5195, 14.817963], [15.832344, 1.5195, 20.416361], [14.483117, 1.5195, 25.984536], [14.605846, 0.0, 15.541588], [13.251369, 0.0, 21.130719], [11.921102, -0.0, 26.717942], [8.712, 1.5195, 15.711007], [7.372455, 1.5195, 21.308667], [6.035071, 1.5195, 26.900825], [6.584961, -0.0, 16.5831], [5.251809, 0.0, 22.151293], [16.139319, 0.0, 27.673729], [12.446172, 1.5195, 16.371193], [11.088398, 1.5195, 21.94509], [9.757136, 1.5195, 27.524944], [15.902671, 0.0, 18.879917], [14.547891, -0.0, 24.452671], [9.683678, 1.5195, 18.861578], [8.341409, 1.5195, 24.441871], [12.729351, 0.0, 15.268086], [11.367741, 0.0, 20.841306], [10.035412, -0.0, 26.422369], [6.834759, 1.5195, 15.467101], [5.507706, 1.5195, 21.039531], [16.426599, 1.5195, 26.587764], [6.961815, -0.0, 18.319529], [5.617929, 0.0, 23.888498], [12.802449, 1.5195, 18.162391], [11.457472, 1.5195, 23.733215], [9.605163, 0.0, 15.975205], [8.260602, 0.0, 21.563246], [6.931685, -0.0, 27.161307], [3.352791, 1.5195, 15.860569], [14.261659, 1.5195, 21.436767], [12.932254, 1.5195, 27.038011]]}}, "run_times": ["r²SCAN relaxation of a strained layer in the DFT code, 2 runs (20 atoms): 57 to 63 s each on 16 vCPUs (Intel Xeon).", "r²SCAN bands and permittivity of a strained layer in the DFT code, 2 runs (20 atoms): 68 to 110 s each on 16 vCPUs (AMD EPYC).", "r²SCAN, HSE06, dielectric-dependent hybrid and spin–orbit levels of a strained layer in the DFT code, 2 runs (20 atoms): 156 to 191 s each on 16 vCPUs (AMD EPYC).", "r²SCAN relaxation of the superlattice (100 atoms): 96 s on 16 vCPUs (AMD EPYC)."]}